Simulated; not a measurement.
{"formula": "NiPt3", "space_group": "R-3m", "property": "plasma frequency and Fermi velocity", "method": {"name": "r²SCAN", "program": "The DFT code and BoltzTraP2 26.3.1", "known_error": "In our tests on 28 metals, its plasma frequencies missed the measured ones by 13% in the median and were mostly too high, most of all in the magnets Fe and FeSn, at 1.7 and 2.6 times the measured."}, "notes": ["BoltzTraP2 interpolated the bands from 338 irreducible k-points. The sums over the Fermi surface are at 300 K, without spin–orbit coupling. The plasma frequency is Drude's, unscreened. All electrons are taken to have one mean free path λ, which isn't calculated. Correlations that make electrons heavier are left out.", "These are the figures of the magnetic order that is given, and can change much with that order.", "The remaining notes are on the crystal's structure and ground state.", "r²SCAN can give a metal moments that are too large, or that the real one lacks, and can choose the wrong order."], "caution": "The crystal's structure or ground state is in some doubt; see the notes after the results.", "values": {"plasma_frequency_eV": 7.11, "rms_fermi_velocity_1e5_m_per_s": 5.99, "resistivity_times_mean_free_path_1e-16_ohm_m2": 6.73, "lowest_plasma_frequency_eV": 4.31, "highest_plasma_frequency_eV": 8.16, "resistivity_times_mean_free_path_along_best_axis_1e-16_ohm_m2": 5.22, "resistivity_times_mean_free_path_along_worst_axis_1e-16_ohm_m2": 16.1, "spin_polarisation_of_current_percent": 3}, "structure": {"cell": {"a": 2.737, "c": 26.672}, "sites": [["Ni", "3a", 0, 0, 0], ["Pt", "3b", 0, 0, 0.5], ["Pt", "6c", 0, 0, 0.2565]], "relaxed_in": "r²SCAN", "starting_structure": "a calculated one from the Alexandria database"}, "ground_state": {"method": "r²SCAN", "program": "dft", "energy_above_hull_meV_per_atom": 3, "magnetic_order": "ferromagnetic", "kind_of_order_is_decided_in_this_method": false}, "notes_on_the_results": {"notes": ["The plasma frequency is 8.16 eV in the ab plane and 4.31 along c, with a root mean square of 7.11.", "The resistivity times λ is 5.22 × 10⁻¹⁶ Ω m² in the ab plane and 16.1 along c, with a harmonic mean of 6.73.", "The mean plasma frequency is 5.11 eV for the majority spin and 4.94 eV for the minority spin, which add in squares. In these sums the two spins have 0.47 and 0.31 states per eV and atom, with root-mean-square velocities of 5.54 and 6.61 × 10⁵ m/s. With one relaxation time, the current's spin polarisation is 3%, in favour of the majority spin.", "The remaining notes are on the crystal's structure and ground state.", "The magnetic order is undecided, since the lowest states are too close to rank with confidence."]}, "run_times": {"this_property": ["r²SCAN single point with band energies, 3 runs (4 atoms, 3,456 k-points, spin-polarised): from 19 s (bands at 160 k-points) to 23 s (bands at 320 k-points) on 16 vCPUs (AMD EPYC), summing to 64 s.", "BoltzTraP2, band interpolation and Boltzmann transport, 2 runs (4 atoms, 17 bands): 25 s (160 irreducible k-points) and 28 s (338 irreducible k-points) on 4 vCPUs (Intel Xeon).", "Together these used 21 vCPU-minutes."]}}